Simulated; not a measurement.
{"material": "amorphous SiO₂/largely crystalline HfO₂ with an oxide layer of 50% Ra and 50% Zr", "family": "dipole layers between amorphous silica and largely crystalline hafnia", "design": {"dopant": "Zr", "codopant": "Ra", "share": 50}, "added_cations_1e14_per_cm2": {"Ra": 3.63, "Zr": 3.63}, "method": "Learned potentials made this structure. NEP89 quenched the two films, and PET-MAD relaxed them, and then, with every mass set to 25 u, melted the middle of the stack at 5000 K, held it at 3200 K for 4.5 ps, cooled it to 1400 K in 9 ps and then to 100 K, and relaxed it. r²SCAN at 500 eV (PAW, Γ point, dipole correction) then relaxed it for up to 12 steps, towards 0.12 eV/Å. Atoms tagged 0 stayed where the potentials put them, and those tagged 2 moved as one body. The undoped stacks' and crystalline oxides' values were calculated beforehand in the DFT code, with the same PAW files. A threshold shift is the vacuum step of a blank, which is the same stack with a layer of HfO₂, less this stack's.", "check_against_measurements": "This method missed its check: for six elements, differences between mean shifts were 0.32 V off, where 0.25 was allowed and predicting no change gives 0.44. That supports a large change's direction, and not its size. The other quantities are unchecked. No measured shift was compared for Ra. No measured shift was compared for Zr.", "limits": "There is no silicon channel, gate metal or fixed charge, and the layer was put at the interface by hand. The potentials have no explicit long-range electrostatics. PET-MAD's energies favour large dipoles more than r²SCAN's do, so it probably exaggerates differences between layers. The slab's free faces can set its gap. The melt's height is fixed by an assumed volume for each oxide, which the added thickness mostly repeats.", "note": "This is one small glass. Its step scatters from glass to glass by 0.6 to 1.2 V, depending on the layer, so only the mean of many is a prediction. A state's shares are as the DFT code divides it among the atoms, and another division would give other shares.", "zero_of_the_shifts": "The blank only adds HfO₂ to HfO₂, which should shift nothing, yet its vacuum step lies 0.26 ± 0.05 V from that of the stack with no layer, for an unknown cause. So the zero of these shifts is unsure by about that much, and those from the blank were mostly more negative than the measured ones.", "threshold_shift_of_all_cells_V": {"mean": -0.737, "standard_error": 0.071, "cells": 128, "mean_from_the_stack_with_no_layer": -0.472}, "r2SCAN": {"vacuum_step_hafnia_less_silica_eV": -1.451, "slab_gap_eV": 3.819, "highest_filled_state_shares": {"Si": 0.03, "O": 0.93, "Hf": 0.02, "Ra": 0.03, "Zr": 0.0}, "lowest_empty_state_shares": {"Si": 0.0, "O": 0.42, "Hf": 0.57, "Ra": 0.01, "Zr": 0.01}, "threshold_shift_V": -0.029, "largest_force_left_eV_per_angstrom": 0.092, "dopants": {"Ra": {"effective_coordination_number": 5.96, "oxygen_bond_angstrom": 2.829, "share_of_its_oxygens_on_Si": 0.61, "share_of_its_oxygens_on_Hf": 0.43}, "Zr": {"effective_coordination_number": 5.68, "oxygen_bond_angstrom": 2.105, "share_of_its_oxygens_on_Si": 0.43, "share_of_its_oxygens_on_Hf": 0.57}}, "Si_O_Si_bridges": 41, "oxygens_on_one_Si": 14, "O_O_bonds": 0}, "structure_from_the_learned_potentials": {"cell_angstrom": [10.5, 10.5, 30.0], "elements": "Si O Si O O O O O O Si O O Si O O O Si O O O Si O O O Si O O O O O Si O Si Si Si Si Si Si O O O O O Si Si O O O Si O O Si O Si Si O O Si O Si O O O O Si O O O O O Si O O Hf O O O O O O O O Hf Hf O Hf O O Hf O O O O O O O O O Hf Hf Hf Hf Hf Hf Hf O Hf O O O O O Hf Hf Hf Hf O O O Hf O O O Hf O O O Hf O O O O O Hf Hf O O O O Hf O Hf O O Ra O O O Ra Ra O O O Zr O O O Zr O Zr O Ra O Zr", "tags": "00101001100001000111111100000101000011100011011011010110011001000110111021122122111211212121211222121211122111121121221122221122221212211212122111111111111111111111", "positions_angstrom": [[4.132, 8.754, 6.086], [2.688, 8.373, 5.384], [5.944, 10.172, 11.463], [7.721, 10.191, 6.447], [7.308, 9.214, 11.502], [3.812, 10.216, 6.694], [1.936, 1.716, 6.205], [4.481, 2.591, 10.446], [5.456, 0.261, 9.94], [5.612, 3.394, 6.798], [0.353, 2.418, 8.294], [10.269, 0.332, 6.801], [8.254, 7.881, 8.622], [9.467, 2.71, 10.483], [8.756, 3.938, 8.057], [3.432, 5.638, 8.504], [9.342, 2.672, 8.888], [4.718, 9.127, 11.82], [3.025, 0.217, 10.698], [5.609, 4.64, 13.34], [3.291, 9.091, 11.042], [5.158, 5.112, 10.713], [5.659, 2.679, 15.164], [1.231, 6.504, 10.141], [0.407, 1.832, 6.756], [3.043, 1.366, 8.474], [9.001, 9.326, 8.604], [4.945, 4.82, 6.375], [0.233, 7.231, 5.706], [9.534, 5.177, 11.045], [9.237, 6.753, 6.144], [3.438, 8.013, 9.849], [8.638, 3.799, 6.43], [2.546, 6.866, 9.129], [3.883, 5.871, 6.949], [1.753, 7.31, 6.232], [0.1, 6.381, 11.372], [4.884, 3.978, 14.657], [7.149, 3.658, 10.665], [9.83, 2.774, 5.929], [2.514, 5.866, 6.054], [5.71, 3.415, 8.402], [9.005, 2.13, 15.081], [9.63, 3.245, 14.089], [7.04, 8.724, 6.228], [4.077, 0.006, 15.734], [6.046, 0.762, 12.589], [8.46, 1.379, 8.41], [5.64, 3.7, 10.023], [8.59, 3.572, 12.888], [4.424, 7.41, 6.974], [7.851, 7.681, 11.453], [5.634, 8.903, 5.424], [5.406, 5.785, 12.181], [8.645, 3.843, 11.295], [9.16, 6.843, 7.767], [8.917, 5.226, 5.717], [4.05, 1.143, 9.792], [7.753, 7.161, 9.941], [3.354, 1.25, 6.906], [6.888, 8.104, 7.75], [9.46, 7.575, 11.78], [7.098, 3.296, 6.133], [4.581, 2.198, 6.394], [8.854, 0.055, 7.56], [2.301, 9.035, 14.606], [0.408, 10.302, 18.943], [1.863, 7.658, 7.851], [6.83, 6.68, 12.298], [0.664, 3.035, 13.63], [3.408, 9.053, 15.815], [8.114, 7.74, 5.482], [9.176, 1.529, 24.561], [6.868, 1.401, 19.219], [5.821, 3.235, 18.895], [6.367, 1.527, 24.612], [9.177, 5.032, 24.559], [8.157, 8.516, 21.003], [1.437, 3.278, 22.8], [3.932, 8.528, 24.562], [7.972, 6.89, 19.042], [0.102, 5.026, 20.706], [3.636, 6.429, 16.907], [10.471, 10.276, 24.188], [8.068, 1.883, 17.685], [4.312, 3.3, 20.557], [3.927, 1.534, 24.557], [2.78, 3.189, 19.202], [7.804, 1.529, 23.088], [8.149, 4.587, 17.575], [3.968, 6.777, 22.603], [0.112, 3.195, 18.84], [9.183, 8.53, 24.562], [3.29, 3.546, 14.47], [0.953, 6.186, 12.733], [3.924, 5.032, 24.563], [6.366, 5.027, 24.613], [3.962, 3.285, 22.602], [6.813, 5.12, 19.013], [5.221, 6.778, 24.188], [6.864, 8.627, 18.732], [2.556, 5.03, 23.087], [9.501, 3.316, 20.597], [9.46, 6.844, 20.444], [4.259, 6.774, 20.49], [6.687, 3.279, 22.799], [10.474, 6.778, 24.184], [0.082, 1.52, 20.874], [8.105, 10.172, 19.075], [5.32, 1.516, 20.713], [8.064, 1.699, 20.838], [9.213, 3.277, 22.605], [1.594, 5.056, 19.244], [1.491, 1.503, 19.489], [7.804, 5.029, 23.088], [4.252, 10.279, 20.413], [9.216, 10.277, 22.604], [1.117, 5.029, 24.61], [8.046, 4.83, 20.72], [9.483, 10.157, 20.524], [1.117, 1.528, 24.616], [6.373, 8.53, 24.614], [6.69, 10.278, 22.796], [5.216, 3.279, 24.186], [2.953, 6.674, 18.96], [5.578, 10.455, 18.692], [6.692, 6.78, 22.802], [5.224, 10.277, 24.186], [1.44, 10.279, 22.8], [3.967, 10.275, 22.605], [0.16, 8.501, 20.68], [9.217, 6.78, 22.602], [2.884, 0.028, 18.959], [2.559, 8.53, 23.088], [2.553, 1.529, 23.089], [2.808, 1.474, 21.028], [2.827, 5.058, 20.936], [1.443, 6.78, 22.794], [5.428, 6.443, 18.257], [10.467, 3.277, 24.188], [0.99, 2.733, 16.419], [7.808, 8.529, 23.089], [1.123, 8.527, 24.611], [2.844, 8.556, 20.83], [2.512, 1.012, 13.378], [7.071, 8.606, 16.824], [9.825, 4.512, 15.196], [0.432, 6.796, 18.887], [6.916, 0.393, 14.998], [3.905, 2.132, 17.044], [4.104, 6.6, 12.618], [2.691, 8.439, 17.187], [5.353, 8.453, 20.259], [1.502, 4.289, 15.27], [2.243, 4.904, 17.247], [4.879, 5.089, 15.874], [5.373, 5.094, 20.612], [9.426, 3.092, 16.967], [2.081, 8.745, 12.014], [2.466, 7.301, 13.482], [2.286, 6.209, 15.18], [7.294, 6.423, 15.508], [4.449, 7.808, 15.544], [1.619, 8.577, 19.129]]}, "structure_after_r2SCAN": {"cell_angstrom": [10.5, 10.5, 30.0], "elements": "Si O Si O O O O O O Si O O Si O O O Si O O O Si O O O Si O O O O O Si O Si Si Si Si Si Si O O O O O Si Si O O O Si O O Si O Si Si O O Si O Si O O O O Si O O O O O Si O O Hf O O O O O O O O Hf Hf O Hf O O Hf O O O O O O O O O Hf Hf Hf Hf Hf Hf Hf O Hf O O O O O Hf Hf Hf Hf O O O Hf O O O Hf O O O Hf O O O O O Hf Hf O O O O Hf O Hf O O Ra O O O Ra Ra O O O Zr O O O Zr O Zr O Ra O Zr", "tags": "00101001100001000111111100000101000011100011011011010110011001000110111021122122111211212121211222121211122111121121221122221122221212211212122111111111111111111111", "positions_angstrom": [[4.132, 8.754, 6.086], [2.688, 8.373, 5.384], [5.957, 10.163, 11.423], [7.721, 10.191, 6.447], [7.343, 9.23, 11.478], [3.812, 10.216, 6.694], [1.936, 1.716, 6.205], [4.508, 2.563, 10.441], [5.479, 0.241, 9.89], [5.612, 3.394, 6.798], [0.353, 2.418, 8.294], [10.269, 0.332, 6.801], [8.254, 7.881, 8.622], [9.507, 2.706, 10.478], [8.756, 3.938, 8.057], [3.432, 5.638, 8.504], [9.342, 2.672, 8.888], [4.776, 9.068, 11.757], [3.061, 0.179, 10.686], [5.689, 4.638, 13.332], [3.33, 9.06, 11.031], [5.225, 5.093, 10.702], [5.905, 2.657, 15.124], [1.236, 6.499, 10.133], [0.407, 1.832, 6.756], [3.043, 1.366, 8.474], [9.001, 9.326, 8.604], [4.945, 4.82, 6.375], [0.233, 7.231, 5.706], [9.522, 5.181, 11.024], [9.237, 6.753, 6.144], [3.448, 8.009, 9.815], [8.638, 3.799, 6.43], [2.546, 6.866, 9.129], [3.883, 5.871, 6.949], [1.753, 7.31, 6.232], [0.099, 6.378, 11.357], [5.043, 3.901, 14.649], [7.184, 3.598, 10.674], [9.83, 2.774, 5.929], [2.514, 5.866, 6.054], [5.71, 3.415, 8.402], [9.148, 2.038, 15.04], [9.761, 3.186, 14.076], [7.04, 8.724, 6.228], [4.108, -0.13, 15.645], [5.977, 0.751, 12.552], [8.46, 1.379, 8.41], [5.67, 3.668, 10.032], [8.699, 3.556, 12.899], [4.424, 7.41, 6.974], [7.854, 7.687, 11.429], [5.634, 8.903, 5.424], [5.447, 5.77, 12.177], [8.678, 3.822, 11.305], [9.16, 6.843, 7.767], [8.917, 5.226, 5.717], [4.069, 1.119, 9.784], [7.738, 7.152, 9.926], [3.354, 1.25, 6.906], [6.888, 8.104, 7.75], [9.47, 7.591, 11.73], [7.098, 3.296, 6.133], [4.581, 2.198, 6.394], [8.854, 0.055, 7.56], [2.229, 8.897, 14.659], [0.576, 10.173, 18.922], [1.863, 7.658, 7.851], [6.853, 6.693, 12.295], [0.787, 2.984, 13.598], [3.43, 8.932, 15.771], [8.114, 7.74, 5.482], [9.413, 1.386, 24.54], [7.063, 1.24, 19.218], [6.032, 3.098, 18.924], [6.604, 1.384, 24.59], [9.414, 4.889, 24.538], [8.398, 8.364, 21.016], [1.674, 3.135, 22.778], [4.169, 8.385, 24.541], [8.153, 6.774, 19.025], [0.319, 4.883, 20.71], [3.778, 6.306, 16.852], [10.708, 10.133, 24.167], [8.268, 1.709, 17.693], [4.533, 3.156, 20.522], [4.164, 1.391, 24.536], [2.996, 3.05, 19.179], [8.041, 1.386, 23.067], [8.324, 4.417, 17.594], [4.205, 6.634, 22.581], [0.316, 3.08, 18.831], [9.42, 8.387, 24.54], [3.469, 3.405, 14.496], [0.926, 6.19, 12.728], [4.161, 4.889, 24.542], [6.603, 4.884, 24.591], [4.199, 3.142, 22.581], [7.006, 5.004, 19.009], [5.458, 6.635, 24.167], [6.997, 8.476, 18.649], [2.793, 4.886, 23.065], [9.71, 3.187, 20.571], [9.657, 6.706, 20.414], [4.456, 6.636, 20.448], [6.924, 3.136, 22.777], [10.711, 6.635, 24.162], [0.298, 1.394, 20.85], [8.26, 9.994, 19.095], [5.526, 1.359, 20.715], [8.281, 1.55, 20.826], [9.45, 3.134, 22.583], [1.79, 4.907, 19.224], [1.69, 1.368, 19.454], [8.041, 4.886, 23.066], [4.446, 10.135, 20.385], [9.453, 10.134, 22.583], [1.354, 4.886, 24.588], [8.262, 4.708, 20.706], [9.679, 10.023, 20.493], [1.354, 1.384, 24.594], [6.61, 8.387, 24.592], [6.927, 10.134, 22.775], [5.453, 3.136, 24.165], [3.128, 6.542, 18.936], [5.747, 10.323, 18.664], [6.929, 6.637, 22.78], [5.461, 10.134, 24.165], [1.677, 10.136, 22.778], [4.204, 10.132, 22.584], [0.367, 8.367, 20.653], [9.454, 6.637, 22.58], [3.056, -0.142, 18.954], [2.796, 8.387, 23.067], [2.79, 1.386, 23.068], [3.013, 1.331, 21.002], [3.043, 4.92, 20.914], [1.68, 6.637, 22.773], [5.611, 6.345, 18.262], [10.704, 3.134, 24.167], [1.15, 2.562, 16.412], [8.046, 8.386, 23.068], [1.361, 8.384, 24.59], [3.046, 8.404, 20.826], [2.62, 0.883, 13.395], [7.215, 8.474, 16.762], [9.963, 4.41, 15.218], [0.602, 6.645, 18.874], [7.011, 0.304, 14.937], [4.153, 2.008, 17.014], [4.107, 6.55, 12.55], [2.796, 8.308, 17.175], [5.541, 8.321, 20.253], [1.671, 4.123, 15.263], [2.409, 4.777, 17.228], [5.036, 5.0, 15.877], [5.582, 4.967, 20.61], [9.589, 2.929, 16.936], [2.161, 8.71, 12.044], [2.491, 7.226, 13.492], [2.376, 6.046, 15.149], [7.528, 6.227, 15.521], [4.44, 7.686, 15.422], [1.806, 8.443, 19.122]]}, "run_times": ["melt and quench of 2 cells with the learned potential PET-MAD, 64 runs (164 atoms): 1,951 to 5,797 s each on 4 vCPUs (AMD EPYC, Intel Xeon).", "r²SCAN relaxation, 128 runs (164 atoms): 260 to 1,866 s each on 16 vCPUs (AMD EPYC, Intel Xeon).", "HSE06 single point, 4 runs (164 atoms): 632 to 1,075 s each on 16 vCPUs (AMD EPYC, Intel Xeon)."]}